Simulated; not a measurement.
{"formula": "Ba2PdBi6", "space_group": "P-3m1", "property": "orbital make-up of the electronic states", "method": {"name": "r²SCAN+rVV10, with Löwdin's projections of the states", "program": "our DFT code", "known_error": "In our tests on 61 crystals, our DFT code and VASP agreed within 0.05 eV on a centre and 1 point on a share nine times in ten, but another choice of orbitals often changes a share by 10 to 60% of itself, and typically moves a centre by 0.1 eV, or by 0.3 for an early metal's d and 0.7 for a metal's p."}, "notes": ["Our DFT code projects the states on free atoms' orbitals, made orthogonal by Löwdin's method, and our own script averages over energy, so counts and shares are approximate.", "A shell's centre is the mean energy of the middle 80% of its filled states, over all its element's atoms, and its marks are the means around their 10% and 90% points. Its count includes its share of the bonds, so a formally empty shell has one too.", "Energies are from the Fermi level, and states are counted down to −12 eV, or −17 for Ba 5p, Bi 6s and Bi 6p. A shell may have gaps between its marks, so its centre is a mean and needn't be a level. Weight in a distant band can pull a mark far out, and the centre too.", "Densities of states are of both spins, and are converged to about 5%, except beside narrow peaks and in dips. Those at the Fermi level are averaged over about 0.1 eV, so beside a steep edge they take in its tail.", "The rest of the states lies in shells that aren't named, such as most elements' outer s, or in no orbital, as between the atoms. Most metals' empty p shells aren't projected on, so their neighbours' counts and shares take in part of that weight.", "The empty d shell of Ba is projected on for the shares, and not for the counts.", "The d shell of Ba is wide enough to take in part of the neighbours' states, so its weight at the Fermi level can be too high.", "These states are calculated without spin–orbit coupling, which would split Ba 5p and Bi 6p."], "values": {"filled_shells": {"Ba 5p": {"electrons_per_atom": 6.0, "centre_eV": -14.08, "lower_mark_eV": -14.3, "upper_mark_eV": -13.3}, "Pd 4d": {"electrons_per_atom": 9.3, "centre_eV": -3.3, "lower_mark_eV": -4.2, "upper_mark_eV": -1.9}, "Bi 6s": {"electrons_per_atom": 1.9, "centre_eV": -10.88, "lower_mark_eV": -12.2, "upper_mark_eV": -7.0}, "Bi 6p": {"electrons_per_atom": 3.5, "centre_eV": -2.58, "lower_mark_eV": -5.6, "upper_mark_eV": -0.6}}, "states_at_the_fermi_level_per_eV_per_atom": 0.76, "mean_states_per_eV_per_atom_in_ranges_from_the_fermi_level": {"−1.5 to 0 eV": 0.54, "−0.3 to 0 eV": 0.58, "0 to 0.3 eV": 0.56, "0 to 1.5 eV": 0.58}, "shares_at_the_fermi_level_percent": {"Bi 6p": 65, "Ba 5d": 18, "Pd 4d": 6, "Bi 6s": 6, "the rest": 5}, "states_at_the_fermi_level_per_eV_per_atom_of_its_element": {"Ba 5d": 0.6, "Pd 4d": 0.43, "Bi 6s": 0.067, "Bi 6p": 0.74}}, "structure": {"cell": {"a": 7.237, "c": 6.314}, "sites": [["Ba", "2d", "1/3", "2/3", 0.213], ["Pd", "1a", 0, 0, 0], ["Bi", "6i", 0.174, 0.826, 0.7095]], "relaxed_in": "r²SCAN+rVV10", "starting_structure": "a calculated one from the Alexandria database"}, "ground_state": {"method": "r²SCAN+rVV10", "program": "our DFT code", "energy_above_hull_meV_per_atom": 78, "magnetic_order": "none"}, "notes_on_the_results": {"notes": ["Within 1.5 eV of the Fermi level the density of states, per eV and atom and averaged over about 0.1 eV, is highest (0.76) at the Fermi level. Within 1.5 eV of the Fermi level it is lowest (0.39) at −1.00 eV."]}, "run_times": {"this_property": ["Our DFT code, r²SCAN+rVV10 single point with density of states, 2 runs (9 atoms, 6×6×6 k-mesh, 11×11×11 k-mesh for the density of states): 27 to 29 s each on 16 vCPUs (AMD EPYC).", "Of these, the runs added for the analysis of the shells (methods run: r²SCAN+rVV10) used 7.2 vCPU-minutes.", "Of these, the runs added for the analysis of the Fermi level (methods run: r²SCAN+rVV10) used 7.7 vCPU-minutes.", "A calculation may also rest on runs that weren't added for it."]}}